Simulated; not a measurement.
{"material": "amorphous SiO₂/largely crystalline HfO₂ with an oxide layer of 75% V and 25% Ca", "family": "dipole layers between amorphous silica and largely crystalline hafnia", "design": {"dopant": "Ca", "codopant": "V", "share": 75}, "added_cations_1e14_per_cm2": {"Ca": 1.81, "V": 5.44}, "method": "Learned potentials made this structure. NEP89 quenched the two films, and PET-MAD relaxed them, and then, with every mass set to 25 u, melted the middle of the stack at 5000 K, held it at 3200 K for 4.5 ps, cooled it to 1400 K in 9 ps and then to 100 K, and relaxed it. r²SCAN at 500 eV (PAW, Γ point, dipole correction) then relaxed it for up to 12 steps, towards 0.12 eV/Å. Atoms tagged 0 stayed where the potentials put them, and those tagged 2 moved as one body. The undoped stacks' and crystalline oxides' values were calculated beforehand in the DFT code, with the same PAW files. A threshold shift is the vacuum step of a blank, which is the same stack with a layer of HfO₂, less this stack's.", "check_against_measurements": "This method missed its check: for six elements, differences between mean shifts were 0.32 V off, where 0.25 was allowed and predicting no change gives 0.44. That supports a large change's direction, and not its size. The other quantities are unchecked. No measured shift was compared for Ca. No measured shift was compared for V.", "limits": "There is no silicon channel, gate metal or fixed charge, and the layer was put at the interface by hand. The potentials have no explicit long-range electrostatics. PET-MAD's energies favour large dipoles more than r²SCAN's do, so it probably exaggerates differences between layers. The slab's free faces can set its gap. The melt's height is fixed by an assumed volume for each oxide, which the added thickness mostly repeats.", "note": "This is one small glass. Its step scatters from glass to glass by 0.6 to 1.2 V, depending on the layer, so only the mean of many is a prediction. A state's shares are as the DFT code divides it among the atoms, and another division would give other shares.", "zero_of_the_shifts": "The blank only adds HfO₂ to HfO₂, which should shift nothing, yet its vacuum step lies 0.26 ± 0.05 V from that of the stack with no layer, for an unknown cause. So the zero of these shifts is unsure by about that much, and those from the blank were mostly more negative than the measured ones.", "threshold_shift_of_all_cells_V": {"mean": -0.392, "standard_error": 0.072, "cells": 125, "mean_from_the_stack_with_no_layer": -0.116}, "r2SCAN": {"vacuum_step_hafnia_less_silica_eV": -0.409, "slab_gap_eV": 1.843, "highest_filled_state_shares": {"Si": 0.0, "O": 0.94, "Hf": 0.04, "V": 0.01, "Ca": 0.0}, "lowest_empty_state_shares": {"Si": 0.02, "O": 0.25, "Hf": 0.0, "V": 0.73, "Ca": 0.0}, "threshold_shift_V": -1.218, "largest_force_left_eV_per_angstrom": 0.113, "dopants": {"Ca": {"effective_coordination_number": 4.54, "oxygen_bond_angstrom": 2.335, "share_of_its_oxygens_on_Si": 0.11, "share_of_its_oxygens_on_Hf": 0.44}, "V": {"effective_coordination_number": 3.7, "oxygen_bond_angstrom": 1.704, "share_of_its_oxygens_on_Si": 0.36, "share_of_its_oxygens_on_Hf": 0.27}}, "Si_O_Si_bridges": 42, "oxygens_on_one_Si": 13, "O_O_bonds": 0}, "structure_from_the_learned_potentials": {"cell_angstrom": [10.5, 10.5, 30.0], "elements": "Si Si O O Si O O Si O Si Si Si O O O O Si Si O O O O Si O O O O O Si O Si O O O O O Si O Si O Si O O O O O O O O O Si O Si Si Si Si O Si O O O O O Si Si O O O O O O Si O O O O O O Hf O O O O O Hf O O Hf O Hf O O Hf O O O Hf Hf O Hf Hf O O Hf O O O O Hf Hf O Hf Hf Hf O O O O Hf O O O O O O O Hf O Hf Hf O O Hf O O O O Hf Hf Hf O Hf O O V O Ca O O V O O O O O Ca O O V O O O V O O V V O O", "tags": "1001111011100101110100101010010110101001110001111110100011100001001110101122122121122222211111211212222112122221212111122211111121222121212111221111111111111111111111111", "positions_angstrom": [[4.28, 5.88, 13.482], [10.06, 7.42, 6.488], [2.42, 7.739, 7.627], [3.606, 8.202, 10.021], [6.622, 0.835, 19.605], [0.674, 3.403, 9.697], [3.913, 6.766, 12.18], [6.4, 3.985, 7.035], [6.782, 0.615, 11.192], [2.979, 1.846, 11.83], [9.5, 5.735, 11.092], [7.18, 6.887, 6.182], [9.618, 8.591, 7.54], [4.496, 2.228, 11.497], [2.889, 2.609, 8.551], [0.598, 9.482, 9.926], [0.654, 3.476, 11.313], [7.738, 3.601, 9.691], [6.654, 5.325, 6.092], [8.455, 6.332, 12.184], [2.307, 5.9, 5.831], [6.117, 7.909, 5.451], [5.043, 3.755, 11.344], [0.992, 3.598, 7.025], [4.183, 4.426, 10.145], [8.722, 7.001, 5.622], [7.073, 8.637, 12.648], [6.251, 1.048, 8.599], [8.091, 9.01, 7.905], [0.248, 6.034, 15.649], [3.432, 8.661, 8.477], [10.204, 2.269, 11.932], [10.288, 9.762, 15.884], [0.709, 1.144, 8.472], [6.548, 3.647, 10.785], [4.889, 4.062, 7.604], [8.477, 7.828, 12.809], [2.571, 5.163, 8.305], [4.986, 8.916, 6.076], [10.017, 6.958, 10.152], [1.589, 0.158, 9.426], [9.58, 8.687, 11.978], [0.806, 8.001, 5.584], [0.138, 6.085, 7.249], [6.625, 2.439, 6.454], [1.672, 0.619, 17.157], [8.307, 2.063, 9.628], [5.765, 0.238, 13.68], [0.215, 4.942, 11.828], [8.842, 4.599, 10.219], [3.096, 7.963, 11.541], [2.778, 10.134, 8.47], [0.185, 8.254, 10.874], [1.266, 2.675, 8.36], [3.678, 4.028, 8.671], [6.469, 0.862, 6.974], [1.512, 7.666, 11.574], [2.364, 10.175, 13.469], [3.028, 5.688, 14.498], [7.447, 4.266, 8.234], [7.717, 10.283, 6.918], [4.834, 8.659, 7.683], [3.55, 8.438, 5.39], [7.387, 0.71, 9.705], [1.484, 5.181, 7.079], [7.299, 7.582, 7.668], [2.128, 3.218, 11.92], [8.013, 9.728, 9.375], [0.794, 10.335, 13.005], [5.354, 0.035, 6.049], [2.25, 0.875, 10.742], [2.321, 7.546, 6.012], [5.093, 7.778, 20.68], [2.634, 0.84, 20.97], [3.692, 4.304, 24.559], [6.137, 7.798, 24.607], [5.544, 6.122, 18.956], [6.457, 6.046, 22.795], [7.574, 0.798, 23.075], [5.198, 1.246, 20.366], [3.736, 6.043, 22.598], [8.193, 9.227, 18.795], [2.605, 7.706, 20.926], [8.991, 9.546, 22.598], [7.574, 4.297, 23.081], [8.945, 7.798, 24.556], [3.691, 0.799, 24.55], [2.325, 7.795, 23.076], [6.132, 0.793, 24.6], [1.316, 4.251, 19.108], [7.757, 0.552, 20.865], [2.548, 4.376, 20.854], [9.297, 9.488, 20.404], [2.377, 9.662, 14.992], [8.938, 0.8, 24.551], [1.813, 4.281, 17.04], [1.426, 7.82, 19.256], [10.239, 6.046, 24.184], [9.177, 7.674, 16.974], [2.325, 4.297, 23.081], [4.99, 9.544, 24.178], [6.456, 2.548, 22.792], [1.211, 9.546, 22.797], [6.732, 4.456, 19.192], [7.557, 5.767, 15.943], [6.136, 4.293, 24.61], [6.436, 0.8, 17.928], [8.984, 2.551, 22.598], [4.988, 6.044, 24.186], [2.322, 0.798, 23.079], [3.735, 2.554, 22.6], [9.344, 6.035, 20.477], [7.577, 7.796, 23.08], [3.811, 2.653, 20.541], [1.206, 6.045, 22.789], [2.699, 2.518, 18.918], [5.489, 6.673, 14.29], [7.486, 2.402, 19.433], [9.237, 2.537, 20.473], [8.943, 4.304, 24.556], [3.738, 9.544, 22.594], [1.205, 2.546, 22.789], [7.868, 7.778, 20.958], [5.098, 4.186, 20.407], [1.713, 7.959, 17.054], [0.138, 2.52, 18.89], [1.388, 0.8, 19.268], [10.425, 7.809, 20.707], [10.238, 9.545, 24.186], [4.02, 6.074, 20.351], [0.887, 7.794, 24.606], [0.881, 0.798, 24.608], [4.987, 2.546, 24.185], [7.884, 4.374, 20.959], [0.886, 4.294, 24.606], [5.944, 9.714, 19.602], [3.694, 7.797, 24.549], [4.146, 9.61, 20.529], [10.236, 2.547, 24.183], [6.706, 7.821, 19.282], [2.778, 6.138, 18.732], [2.328, 6.031, 16.398], [6.461, 9.545, 22.787], [8.984, 6.048, 22.598], [5.958, 6.585, 16.006], [7.336, 1.565, 15.657], [2.456, 2.393, 15.961], [10.339, 0.784, 20.685], [0.245, 1.934, 14.585], [1.299, 9.609, 16.422], [0.306, 6.048, 18.949], [8.529, 0.511, 13.5], [10.366, 4.249, 20.654], [4.881, 4.524, 12.76], [2.839, 9.561, 19.092], [7.948, 9.881, 16.66], [0.326, 9.561, 18.873], [4.506, 5.971, 16.575], [9.164, 6.662, 15.753], [8.019, 6.044, 18.972], [8.798, 7.777, 14.381], [6.306, 8.012, 16.868], [7.003, 10.402, 12.779], [3.266, 9.274, 12.492], [4.618, 1.999, 16.017], [6.154, 2.077, 16.681], [10.162, 1.158, 13.307], [6.37, 3.656, 17.394], [2.93, 1.196, 13.333]]}, "structure_after_r2SCAN": {"cell_angstrom": [10.5, 10.5, 30.0], "elements": "Si Si O O Si O O Si O Si Si Si O O O O Si Si O O O O Si O O O O O Si O Si O O O O O Si O Si O Si O O O O O O O O O Si O Si Si Si Si O Si O O O O O Si Si O O O O O O Si O O O O O O Hf O O O O O Hf O O Hf O Hf O O Hf O O O Hf Hf O Hf Hf O O Hf O O O O Hf Hf O Hf Hf Hf O O O O Hf O O O O O O O Hf O Hf Hf O O Hf O O O O Hf Hf Hf O Hf O O V O Ca O O V O O O O O Ca O O V O O O V O O V V O O", "tags": "1001111011100101110100101010010110101001110001111110100011100001001110101122122121122222211111211212222112122221212111122211111121222121212111221111111111111111111111111", "positions_angstrom": [[4.46, 5.834, 13.447], [10.06, 7.42, 6.488], [2.42, 7.739, 7.627], [3.67, 8.155, 9.986], [6.896, 0.555, 19.509], [0.72, 3.399, 9.714], [4.08, 6.759, 12.17], [6.4, 3.985, 7.035], [6.821, 0.595, 11.194], [3.043, 1.832, 11.806], [9.563, 5.694, 11.056], [7.18, 6.887, 6.182], [9.618, 8.591, 7.54], [4.551, 2.201, 11.429], [2.889, 2.609, 8.551], [0.661, 9.449, 9.95], [0.725, 3.447, 11.335], [7.798, 3.578, 9.662], [6.654, 5.325, 6.092], [8.469, 6.299, 12.086], [2.307, 5.9, 5.831], [6.117, 7.909, 5.451], [5.11, 3.721, 11.297], [0.992, 3.598, 7.025], [4.223, 4.417, 10.13], [8.722, 7.001, 5.622], [7.201, 8.605, 12.693], [6.251, 1.048, 8.599], [8.091, 9.01, 7.905], [0.466, 5.773, 15.574], [3.432, 8.661, 8.477], [10.321, 2.212, 11.947], [10.511, 9.543, 15.774], [0.709, 1.144, 8.472], [6.612, 3.612, 10.745], [4.889, 4.062, 7.604], [8.579, 7.744, 12.815], [2.571, 5.163, 8.305], [4.986, 8.916, 6.076], [10.159, 6.902, 10.143], [1.596, 0.159, 9.432], [9.698, 8.598, 12.001], [0.806, 8.001, 5.584], [0.138, 6.085, 7.249], [6.625, 2.439, 6.454], [1.88, 0.394, 17.09], [8.349, 2.034, 9.582], [5.906, 0.203, 13.714], [0.231, 4.893, 11.853], [8.919, 4.574, 10.153], [3.223, 7.925, 11.525], [2.778, 10.134, 8.47], [0.302, 8.195, 10.896], [1.266, 2.675, 8.36], [3.678, 4.028, 8.671], [6.469, 0.862, 6.974], [1.642, 7.624, 11.592], [2.524, 10.117, 13.431], [3.211, 5.618, 14.442], [7.447, 4.266, 8.234], [7.717, 10.283, 6.918], [4.834, 8.659, 7.683], [3.55, 8.438, 5.39], [7.398, 0.704, 9.7], [1.484, 5.181, 7.079], [7.299, 7.582, 7.668], [2.215, 3.218, 11.917], [8.014, 9.717, 9.369], [0.951, 10.264, 12.963], [5.354, 0.035, 6.049], [2.278, 0.888, 10.723], [2.321, 7.546, 6.012], [5.373, 7.511, 20.599], [2.919, 0.558, 20.875], [3.98, 4.02, 24.468], [6.426, 7.514, 24.516], [5.827, 5.858, 18.871], [6.745, 5.762, 22.704], [7.862, 0.514, 22.984], [5.477, 0.988, 20.262], [4.024, 5.759, 22.507], [8.462, 8.967, 18.702], [2.89, 7.436, 20.827], [9.279, 9.262, 22.507], [7.863, 4.013, 22.99], [9.233, 7.515, 24.464], [3.979, 0.515, 24.459], [2.614, 7.511, 22.985], [6.42, 0.51, 24.508], [1.568, 3.944, 19.03], [8.041, 0.276, 20.76], [2.824, 4.104, 20.742], [9.573, 9.21, 20.315], [2.579, 9.548, 14.927], [9.227, 0.516, 24.46], [2.078, 4.034, 16.962], [1.706, 7.554, 19.166], [10.527, 5.762, 24.093], [9.463, 7.413, 16.928], [2.614, 4.013, 22.99], [5.279, 9.26, 24.087], [6.744, 2.264, 22.701], [1.499, 9.263, 22.706], [7.008, 4.191, 19.11], [7.785, 5.524, 15.857], [6.424, 4.009, 24.519], [6.707, 0.533, 17.834], [9.273, 2.268, 22.507], [5.276, 5.761, 24.095], [2.61, 0.514, 22.988], [4.024, 2.27, 22.509], [9.632, 5.754, 20.386], [7.865, 7.512, 22.989], [4.082, 2.377, 20.453], [1.495, 5.762, 22.698], [2.964, 2.233, 18.817], [5.715, 6.564, 14.23], [7.754, 2.127, 19.342], [9.502, 2.249, 20.387], [9.231, 4.02, 24.465], [4.027, 9.26, 22.503], [1.494, 2.263, 22.698], [8.158, 7.504, 20.861], [5.363, 3.908, 20.292], [1.946, 7.729, 16.936], [0.388, 2.231, 18.801], [1.653, 0.52, 19.198], [10.71, 7.537, 20.596], [10.526, 9.262, 24.094], [4.298, 5.811, 20.255], [1.176, 7.51, 24.515], [1.17, 0.514, 24.517], [5.276, 2.263, 24.094], [8.168, 4.091, 20.862], [1.174, 4.01, 24.515], [6.21, 9.444, 19.513], [3.983, 7.513, 24.458], [4.409, 9.337, 20.439], [10.525, 2.263, 24.092], [6.979, 7.553, 19.21], [3.078, 5.936, 18.609], [2.588, 5.797, 16.376], [6.75, 9.261, 22.696], [9.273, 5.764, 22.507], [6.208, 6.358, 15.936], [7.644, 1.353, 15.601], [2.761, 2.139, 15.978], [10.624, 0.501, 20.609], [0.368, 1.798, 14.602], [1.501, 9.384, 16.369], [0.6, 5.758, 18.86], [8.682, 0.404, 13.419], [10.642, 3.956, 20.569], [5.009, 4.471, 12.717], [3.113, 9.287, 18.987], [8.22, 9.61, 16.578], [0.596, 9.292, 18.747], [4.783, 5.668, 16.474], [9.406, 6.416, 15.697], [8.31, 5.764, 18.88], [8.963, 7.581, 14.359], [6.543, 7.771, 16.816], [7.111, 10.364, 12.771], [3.425, 9.274, 12.403], [4.905, 1.722, 15.944], [6.44, 1.826, 16.609], [10.31, 1.066, 13.296], [6.607, 3.408, 17.316], [3.045, 1.159, 13.3]]}, "run_times": ["melt and quench of 2 cells with the learned potential PET-MAD, 64 runs (169 atoms): 3,159 to 12,857 s each on 4 vCPUs (AMD EPYC, Intel Xeon).", "r²SCAN relaxation, 128 runs (169 atoms): 112 to 1,063 s each on 16 vCPUs (AMD EPYC, Intel Xeon).", "HSE06 single point, 4 runs (169 atoms): 953 to 1,256 s each on 16 vCPUs (AMD EPYC, Intel Xeon)."]}